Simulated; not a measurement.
{"formula": "Pb2(CN2)Cl2", "space_group": "C2/m", "property": "spin–orbit splittings at the band edges", "method": {"name": "r²SCAN with spin–orbit coupling", "program": "dft", "known_error": "In our tests on 11 semiconductors with no atom heavier than tellurium, r²SCAN's split-off energies were typically 5% under the measured ones (in Carrier and Wei, arXiv:cond-mat/0403409), while its gaps are usually too narrow, and its spin splittings have had only one test against measurement (Sakano et al., arXiv:1205.3005)."}, "notes": ["The bands, and so the gap, were made self-consistent with spin–orbit coupling, with no atom moved.", "The crystal has an inversion, which with time reversal keeps every level twofold, so no band's spins are split.", "Coordinates of k are in the reciprocal axes of the conventional cell.", "The remaining notes are on the crystal's structure and ground state.", "Without spin–orbit coupling, the gap in r²SCAN of a halide of Tl or Pb is typically about 10% too narrow.", "With spin–orbit coupling a gap in r²SCAN is usually too narrow, so it needn't be nearer the real one than the gap without."], "values": {"r²SCAN_gap_without_the_coupling_eV": 2.78, "r²SCAN_gap_with_the_coupling_eV": 2.46, "valence_top_at": "zone-boundary point k = (1, 0, −0.5)", "conduction_bottom_at": "near k = (0.87, 0, −0.4)", "valence_spin_splitting_meV": 0, "valence_spin_splitting_coefficient_α_eV_Å": 0, "conduction_spin_splitting_meV": 0, "conduction_spin_splitting_coefficient_α_eV_Å": 0}, "structure": {"cell": {"a": 9.708, "b": 4.154, "c": 7.544, "beta": 97.94}, "sites": [["Pb", "4i", 0.3116, 0, 0.2236], ["C", "2a", 0, 0, 0], ["N", "4i", 0.119, 0, 0.9615], ["Cl", "4i", 0.3721, 0, 0.6614]], "relaxed_in": "r²SCAN", "starting_structure": "a calculated one, made by putting other elements into a structure from the Materials Project or the Crystallography Open Database and relaxing it with the learned potential PET-OMat"}, "ground_state": {"method": "r²SCAN", "program": "dft", "energy_above_hull_meV_per_atom": 0, "magnetic_order": "none"}, "notes_on_the_results": {"notes": ["Without the coupling, neither edge is a threefold level that lies clear of the other bands, so no split-off energy is given."]}, "run_times": {"this_property": ["r²SCAN+SOC single point with band energies (7 atoms, 72 k-points, with a search for the band edges over many further k-points): 9 s on 16 vCPUs (Intel Xeon)."]}}